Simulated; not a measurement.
{"formula": "SrB2Br8", "space_group": "C2/c", "property": "relaxed structure and formation energy", "method": {"name": "r²SCAN+rVV10", "program": "dft", "known_error": "On crystals of molecules or chains in our tests, it missed measured formation enthalpies by 0.07 eV per atom and volumes by 3% on average. Its competing phases and elements may have used any of our builds. Put on one zero, their energies agreed within 0.13 meV per atom in nine of ten, but about one magnetic run in fifty ended in another state."}, "notes": ["The hull is built from a list of measured and predicted phases of these elements, in the same method. Most of those were relaxed by a learned potential and then loosely by DFT, which in a few left the potential's cell as it was.", "A label such as Br1 counts that element's sites, in the structure's order.", "Our list of phases has no other structure of this formula, so none was compared.", "The gap of a halide in r²SCAN+rVV10 is typically 25 to 35% too narrow, by our tests."], "values": {"formation_energy_eV_per_atom": -1.037, "energy_above_hull_meV_per_atom": 28, "cohesive_energy_eV_per_atom": 3.44, "band_gap_eV": 4.69, "gap_is_direct": false, "least_direct_gap_eV": 4.77, "density_g_per_cm3": 3.84, "volume_Å3_per_atom": 29.43, "magnetic_order": "none", "dimensions_of_bonding": 1, "is_polar": false, "nearest_neighbours_Å": {"B–Br": 1.95, "Sr–Br": 3.09}, "neighbours": {"Sr": "8 Br at 3.09 to 3.31 Å [distorted SrBr₈ triangular dodecahedron]", "B": "4 Br (1 at 1.95, 2 at 2.04 and 1 at 2.09 Å)", "Br1": "1 B at 2.09 Å and 2 Sr at 3.17 and 3.31 Å", "Br2": "1 B at 1.95 Å", "Br3": "1 B at 2.04 Å and 1 Sr at 3.09 Å", "Br4": "1 B at 2.04 Å and 1 Sr at 3.10 Å"}, "lowest_mixture_of_other_formulas": [{"formula": "BBr3", "space_group": "P6_3/m", "share_of_atoms": 0.727, "formation_energy_eV_per_atom": -0.555, "structure_is_from": "the Materials Project"}, {"formula": "SrBr2", "space_group": "P4/n", "share_of_atoms": 0.273, "formation_energy_eV_per_atom": -2.424, "structure_is_from": "the Materials Project"}], "energy_above_that_mixture_meV_per_atom": 28}, "structure": {"cell": {"a": 16.561, "b": 9.519, "c": 10.254, "beta": 126.76}, "sites": [["Sr", "4e", 0, 0.0359, 0.25], ["B", "8f", 0.1008, 0.2592, 0.0623], ["Br", "8f", 0.049, 0.1906, 0.5791], ["Br", "8f", 0.1102, 0.4442, -0.0099], ["Br", "8f", 0.1481, 0.2639, 0.2977], ["Br", "8f", 0.1855, 0.1135, 0.0489]], "relaxed_in": "r²SCAN+rVV10", "before_relaxation": {"source": "a calculated one from the Alexandria database", "space_group": "C2/c", "cell": {"a": 18.752, "b": 10.172, "c": 10.11, "beta": 121.14}, "sites": [["Sr", "4e", 0, 0.0321, 0.25], ["B", "8f", 0.1002, 0.2426, 0.0671], ["Br", "8f", 0.0272, 0.1908, 0.5545], ["Br", "8f", 0.115, 0.4196, 0.0091], ["Br", "8f", 0.1397, 0.2294, 0.2974], ["Br", "8f", 0.1618, 0.104, 0.0166]]}}, "notes_on_the_results": {"notes": ["DFT reaches this structure both by itself and after a learned potential has taken the relaxation's first steps. No distortion of lower symmetry was looked for, except any that an order of spins or orbitals brings, so the crystal may be unstable against one.", "Through its 8 Br, Sr shares edges with 2 Sr and 4 B. Through its 4 Br, B shares edges with 2 Sr.", "The strongest bonds, judged by their lengths, form chains, and the shortest contact between those is Br–Br at 3.45 Å.", "The formation energy is relative to fcc Sr (ferromagnetic in r²SCAN+rVV10, unlike the real metal; the moments lower that metal by about 8 meV per Sr atom), α-rhombohedral B and solid Br₂.", "No moments survive from a start with parallel spins.", "The band gap is indirect, from a point near k = (0.17, 0.44, −0.25) to a point near k = (1.06, 0, −0.25). The least direct gap lies at a point near k = (1, 0, −0.25). Here k is in the reciprocal axes of the conventional cell."]}, "run_times": {"relaxation_and_ground_state": ["The learned potential PET-MAD, first guess at the structure, which DFT may not use (22 atoms): 16 s on 4 vCPUs (Intel Xeon).", "r²SCAN+rVV10 single point, 2 runs (22 atoms, 16 k-points, spin-polarised): 8 to 9 s each on 16 vCPUs (Intel Xeon).", "r²SCAN+rVV10 relaxation, 5 runs (22 atoms): from 8 s (2×2×2 k-mesh, 2 steps) to 27 s (16 k-points, 8 steps) on 16 vCPUs (Intel Xeon), summing to 86 s.", "r²SCAN+rVV10 single point with band energies, 2 runs (22 atoms, 16 k-points): 12 s (bands at 26 k-points) and 17 s (bands at 47 k-points) on 16 vCPUs (Intel Xeon).", "Together these used 36 vCPU-minutes."]}}